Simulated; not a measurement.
{"formula": "Y6FeBr10", "space_group": "P-1", "property": "relaxed structure and formation energy", "method": {"name": "r²SCAN+rVV10", "program": "dft"}, "notes": ["A learned potential took the relaxation's first steps, and DFT finished it. No distortion of lower symmetry was looked for, except any that an order of spins or orbitals brings, so the crystal may be unstable against one.", "The hull is built from a list of measured and predicted phases of these elements, in the same method. Most of those were relaxed by a learned potential and then loosely by DFT, which in a few left the potential's cell as it was.", "In our tests the cohesive energies of 22 transition metals missed by 0.4 eV per atom on average, and a compound carries its elements' errors in proportion.", "A label such as Y1 counts that element's sites, in the structure's order.", "Our list of phases has no other structure of this formula, so none was compared.", "Without a U, the gap in r²SCAN+rVV10 of a compound with moments on an open d shell can be several times too narrow.", "r²SCAN+rVV10 can choose the wrong magnetic order, or give one to a crystal that really has none."], "caution": "Some of these results are doubtful; see the notes after them.", "values": {"formation_energy_eV_per_atom": -1.727, "energy_above_hull_meV_per_atom": 0, "cohesive_energy_eV_per_atom": 4.42, "band_gap_eV": 0.27, "gap_is_direct": false, "least_direct_gap_eV": 0.32, "density_g_per_cm3": 4.51, "volume_Å3_per_atom": 30.1, "magnetic_order": "ferrimagnetic", "kind_of_order_is_decided_in_this_method": false, "net_moment_μB_per_formula_unit": 2.0, "dimensions_of_bonding": 3, "is_polar": false, "nearest_neighbours_Å": {"Y–Fe": 2.53, "Y–Br": 2.78}, "neighbours": {"Y1": "1 Fe at 2.55 Å, 5 Br at 2.83 to 3.02 Å and 3 Y (1 at 3.59, 1 at 3.60 and 1 at 3.63 Å)", "Y2 and Y3": "1 Fe at 2.53 to 2.69 Å, 5 Br at 2.78 to 3.03 Å and 4 Y at 3.59 to 3.80 Å", "Fe": "6 Y (2 at 2.53, 2 at 2.55 and 2 at 2.69 Å) [octahedron]", "Br1, Br2 and Br3": "3 Y at 2.86 to 3.03 Å", "Br4": "2 Y at 2.78 and 2.83 Å (81° apart)", "Br5": "4 Y (2 at 2.97, 1 at 3.00 and 1 at 3.01 Å)"}, "lowest_mixture_of_other_formulas": [{"formula": "Y7FeBr12", "space_group": "R-3", "share_of_atoms": 0.784, "formation_energy_eV_per_atom": -1.759, "structure_is_by_analogy": true}, {"formula": "Y2Br3", "space_group": "C2/m", "share_of_atoms": 0.196, "formation_energy_eV_per_atom": -1.764, "structure_is_from": "the Materials Project"}, {"formula": "Fe", "share_of_atoms": 0.02}], "energy_above_that_mixture_meV_per_atom": -2}, "structure": {"cell": {"a": 7.226, "b": 8.925, "c": 8.934, "alpha": 108.23, "beta": 97.24, "gamma": 105.99}, "sites": [["Y", "2i", 0.0275, 0.7073, 0.9104], ["Y", "2i", 0.1185, 0.0424, 0.7564], ["Y", "2i", 0.3726, 0.1414, 0.1841], ["Fe", "1a", 0, 0, 0], ["Br", "2i", 0.0895, 0.3719, 0.819], ["Br", "2i", 0.1988, 0.7307, 0.6392], ["Br", "2i", 0.2651, 0.0883, 0.4657], ["Br", "2i", 0.3637, 0.4666, 0.2786], ["Br", "2i", 0.4516, 0.8158, 0.0897]], "relaxed_in": "r²SCAN+rVV10", "before_relaxation": {"source": "a guess, made by putting other elements into another crystal's structure, and relaxing or resizing it with learned potentials", "space_group": "P-1", "cell": {"a": 7.271, "b": 9.035, "c": 9.074, "alpha": 107.87, "beta": 96.96, "gamma": 105.33}, "sites": [["Y", "2i", 0.0326, 0.7058, 0.9098], ["Y", "2i", 0.1215, 0.0444, 0.7543], ["Y", "2i", 0.3589, 0.1355, 0.1764], ["Fe", "1a", 0, 0, 0], ["Br", "2i", 0.0904, 0.372, 0.8228], ["Br", "2i", 0.215, 0.7393, 0.6487], ["Br", "2i", 0.2575, 0.0873, 0.461], ["Br", "2i", 0.3506, 0.4584, 0.2773], ["Br", "2i", 0.4537, 0.8177, 0.0901]]}}, "notes_on_the_results": {"notes": ["A rougher run with slight opposed spins ended close enough in energy to parallel spins that those may not be the lowest, so the kind of order isn't decided.", "Through its 5 Br, Y1 shares edges with 2 Y, and corners with 6 Y (Y–Br–Y 77 to 173°). Through its 5 Br, Y2 shares edges with 2 Y, and corners with 7 Y (Y–Br–Y 77 to 175°). Through its 5 Br, Y3 shares edges with 3 Y, and corners with 5 Y (Y–Br–Y 78 to 175°). That count leaves out Fe.", "The formation energy is relative to hcp Y (ferromagnetic in r²SCAN+rVV10, unlike the real metal; the moments lower that metal by about 40 meV per Y atom), ferromagnetic bcc Fe and solid Br₂.", "The band gap is indirect, from the zone-boundary point k = (0.5, −0.5, 0) to the zone-boundary point k = (0, 0.5, 0). Both edges of the gap belong to the minority spin. The least direct gap within one spin lies at the zone-boundary point k = (0, 0.5, 0). Here k is in the reciprocal axes of the conventional cell."], "on_the_method": {"known_error": "On compounds with a large volume per atom in our tests, it missed measured formation enthalpies by 0.06 eV per atom and volumes by 1.7% on average. Its competing phases and elements may have used any of our builds. Put on one zero, their energies agreed within 0.13 meV per atom in nine of ten, but about one magnetic run in fifty ended in another state."}}, "run_times": {"relaxation_and_ground_state": ["The learned potential PET-OMat, first guess at the structure, which DFT may not use (17 atoms): 9 s on 4 vCPUs (Intel Xeon).", "r²SCAN+rVV10 single point, 26 runs: from 8 s (17 atoms, 36 k-points, light settings) to 1.7 min (17 atoms, 36 k-points, spin-polarised, light settings) on 16 vCPUs, summing to 14 min.", "r²SCAN+rVV10 relaxation, 4 runs: from 47 s (17 atoms, 36 k-points, 12 steps) to 2.9 min (34 atoms, 18 k-points, spin-polarised, 11 steps) on 16 vCPUs, summing to 6.6 min.", "r²SCAN+rVV10 single point with band energies, 2 runs (17 atoms, 96 k-points, spin-polarised): 31 s (bands at 30 k-points) and 2.0 min (bands at 157 k-points) on 16 vCPUs.", "Together these used 6.2 vCPU-hours."]}}